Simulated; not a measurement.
{"title": "The binding of F–N pairs in Cu", "host": {"structure": "face-centred cubic", "space_group": "Fm-3m (225)", "sites_in_the_supercell": 108, "its_shortest_side_Å": 10.7}, "method": "Plane-wave PAW DFT in VASP 6.6.1, at 0 K and with no zero-point energy, in one periodic supercell of the ideal crystal. The learned potential PET-MAD proposed starts, and r²SCAN relaxed them. PBEsol and RPBE are single points on those structures, scaled to each one's own volume, and might themselves prefer others. All three share r²SCAN's corrections for a denser k-mesh and for elastic images. Relaxations were at a fixed lattice, at 420 eV on a 2×2×2 shifted mesh. The pairs' began shaken, and any symmetry that they nearly ended with was then made exact. The guests' values are from final single points at 500 eV, on a 4×4×4 shifted mesh, with Gaussian smearing of 0.2 eV extrapolated to none. The denser mesh is 6×6×6 shifted, with r²SCAN's density held, so VASP warns of its stress and forces, which aren't used. The potential relaxed 44 placings of the pair, and r²SCAN 3 of those: the nearest few, and the potential's lowest. So a lower form, or a bound one further apart, can have been missed. Sites are compared without the correction for images, with a replaced atom going to the bulk. No run with a guest had spin.", "definitions": "A binding energy is the total energy of the two lone guests' cells, less that of the pair's cell and the perfect one, so it's positive where they attract. It's corrected for each cell's elastic energy with its periodic images, by point dipoles in an anisotropic continuum, from r²SCAN's stresses and stiffness in all three methods. Each guest is on the site that r²SCAN found lowest for it alone, of those listed as tried, and may shift in a pair. Only the lowest place of each sort is given, and another, such as a second kind of void, can lie within 0.03 eV. The host lacks only the atoms that the guests replace. No further vacancy, antisite or third guest takes part, and nothing precipitates, though any of those may lie far lower. Spins are collinear, with no spin–orbit coupling. A relaxation volume is that by which the free crystal would swell, and a moment is that in the atom's own sphere. A guest's neighbours are the host's atoms up to 0.35 Å beyond its nearest. A lone guest's offset of under 0.1 Å from its site may only be left from a shaken start.", "lab_check": "Pairs of a substitutional and an interstitial guest missed our mark against measurements. For O with Ti, V and Ta in Nb, r²SCAN binds too weakly by 0.19, 0.14 and 0.24 eV (27, 25 and 80%), so its mean error is 37% of their mean binding, where the mark was 30%. The signs and the order are right. Those measurements (Lauf and Altstetter, Acta Metall. 27, 1979) rest on a model of trapping in alloys of a few per cent. No other host, and no interstitial but O, was checked.", "known_errors": "The cell's size is probably the largest error. Going from 108 to 256 atoms moved r²SCAN's binding energy of the closest pair by 0.004 eV (2%) for Al–Al in Cu and 0.005 (10%) for Cu–Cu in Al, but by 0.08 (48%) for Ti–O in Al, whose greatest fell by 0.06 (60%). So one of under about 0.1 eV may be the cell's, even where the methods agree. Relaxing at the coarser settings can leave 0.02 eV, which is 20% of a weak binding of 0.1 eV. In five cases, denser meshes moved r²SCAN's by up to 0.024 eV (at most 14% of a case's largest), and the other two methods', with the shared correction, by up to 0.04 (at most 42%). In two, a higher cutoff with harder datasets moved them by up to 0.008 eV (5%). Those tests moved a lone guest's relaxation volume by up to 1.3 Å³ (20%). A harder search with the same potential, from another seed, found no lower pair in 6 of 6 cases. All these tests were in Al or Cu, but for one of the self-consistent mesh in Mo. Halving the smearing moves a binding energy by 0.005 eV on average (5% of a weak one), and by up to 0.025. No second code has repeated these values.", "host's_volume_per_atom_Å³": {"r²SCAN": 11.39, "PBEsol": 11.31, "RPBE": 12.41}, "lone_guests_in_r²SCAN": {"F": {"site": "in place of Cu", "other_sites_tried_eV_above_it": {"between the sites": 0.93}, "neighbours_Å": "1 Cu at 2.26, 2 Cu at 2.35, 1 Cu at 2.45, 2 Cu at 2.49", "off_its_site_Å": 0.36, "Bader_charge": -0.75, "relaxation_volume_Å³": 0.9, "principal_elastic_dipoles_eV": [0.8, 0.9, 1.0]}, "N": {"site": "between the sites", "other_sites_tried_eV_above_it": {"off-centre in a vacancy of Cu": 0.79}, "neighbours_Å": "6 Cu at 1.92", "Bader_charge": -1.2, "relaxation_volume_Å³": 10.0, "principal_elastic_dipoles_eV": [10.2, 10.2, 10.2]}}, "pairs": [{"distance_Å": 2.62, "binding_energy_eV": {"r²SCAN": 0.337, "PBEsol": 0.281, "RPBE": 0.257}, "of_which_the_corrections_eV": {"for_images": 0.004, "to_the_densest_mesh": 0.0}, "r²SCAN": {"shared_neighbours": 0, "change_in_relaxation_volume_Å³": 0.1, "host's_largest_move_Å": 0.17, "F": {"neighbours_Å": "4 Cu at 2.15", "off_its_site_Å": 0.77, "Bader_charge": -0.75}, "N": {"neighbours_Å": "4 Cu at 1.88, 1 Cu at 1.89", "Bader_charge": -1.1}}}, {"distance_Å": 3.21, "binding_energy_eV": {"r²SCAN": 0.305, "PBEsol": 0.266, "RPBE": 0.247}, "of_which_the_corrections_eV": {"for_images": 0.002, "to_the_densest_mesh": -0.002}, "r²SCAN": {"shared_neighbours": 0, "host's_largest_move_Å": 0.18, "F": {"neighbours_Å": "1 Cu at 2.26, 1 Cu at 2.28, 1 Cu at 2.38, 1 Cu at 2.41, 1 Cu at 2.50, 1 Cu at 2.59", "off_its_site_Å": 0.39, "Bader_charge": -0.75}, "N": {"neighbours_Å": "3 Cu at 1.89, 3 Cu at 1.95", "Bader_charge": -1.21}}}, {"distance_Å": 3.46, "binding_energy_eV": {"r²SCAN": 0.053, "PBEsol": 0.022, "RPBE": 0.032}, "of_which_the_corrections_eV": {"for_images": 0.007, "to_the_densest_mesh": -0.003}, "r²SCAN": {"shared_neighbours": 1, "host's_largest_move_Å": 0.2, "F": {"neighbours_Å": "1 Cu at 2.17, 2 Cu at 2.23, 1 Cu at 2.26", "off_its_site_Å": 0.6, "Bader_charge": -0.76}, "N": {"neighbours_Å": "1 Cu at 1.89, 3 Cu at 1.91, 1 Cu at 1.94, 1 Cu at 1.96", "Bader_charge": -1.21}}}], "greatest_binding_energy_of_these_eV": {"r²SCAN": 0.337, "PBEsol": 0.281, "RPBE": 0.257}, "the_methods'_agreement": {"the_closest_form": "attracts in r²SCAN, PBEsol and RPBE", "each_method's_lowest_form": "attracts in r²SCAN, PBEsol and RPBE", "methods_that_prefer_another_form_than_r²SCAN's_by_over_0.02_eV": "none"}, "pairing_constant": {"about": "The number of pairs over the product of the lone guests' numbers, all three counted per host atom, in a dilute solution at equilibrium. It's summed over the listed forms that bind, each by its number of orientations, and has no vibrational or magnetic entropy, so it's good only to an order of magnitude at best. It's less sure where a lone guest rattles on its site, as F does in Cu, whose 24 orientations could as well count as one. The guests may not move fast enough to reach it.", "log10_at_100_°C": {"r²SCAN": 4.5, "PBEsol": 4.0, "RPBE": 3.7}, "log10_at_400_°C": {"r²SCAN": 2.7, "PBEsol": 2.4, "RPBE": 2.2}}, "atoms_near_r²SCAN's_lowest_pair_Å": "F 0.00 0.00 0.00; N 2.62 0.00 0.00; Cu 2.53 1.88 0.00; Cu 2.53 0.00 1.88; Cu 2.53 -1.88 0.00; Cu 2.53 0.00 -1.88; Cu 4.51 0.00 0.00; Cu -1.05 1.88 0.00; Cu -1.05 0.00 1.88; Cu -1.05 -1.88 0.00; Cu -1.05 0.00 -1.88; Cu 0.76 1.85 1.85; Cu 0.76 -1.85 1.85; Cu 0.76 1.85 -1.85; Cu 0.76 -1.85 -1.85; Cu -2.85 0.00 0.00; Cu 4.37 1.81 1.81; Cu 4.37 -1.81 1.81; Cu 4.37 1.81 -1.81; Cu 4.37 -1.81 -1.81", "run_times": ["a reference's energy against its size, by r²SCAN in VASP (1 atoms): 138 s on 32 vCPUs (AMD EPYC).", "a reference's energy against its size, by PBEsol in VASP (1 atoms): 50 s on 32 vCPUs (AMD EPYC).", "a reference's energy against its size, by RPBE in VASP (1 atoms): 55 s on 32 vCPUs (AMD EPYC).", "a relaxation by r²SCAN at the quick settings, in VASP, 12 runs (108 to 109 atoms): 539 to 6,845 s each on 32 vCPUs (AMD EPYC, Intel Xeon).", "the strained host, for its stiffness, by r²SCAN in VASP, 6 runs (1 atoms): 391 to 592 s each on 32 vCPUs (AMD EPYC).", "tests of the perfect cell for a distortion and a moment, by r²SCAN in VASP (108 atoms): 4,659 s on 32 vCPUs (AMD EPYC).", "a single point by r²SCAN at the final settings, and on a denser mesh with its density held, in VASP, 10 runs (108 to 109 atoms): 1,331 to 9,873 s each on 32 vCPUs (AMD EPYC, Intel Xeon).", "a search with the learned potential PET-MAD, 9 runs: 26 to 385 s each on 8 vCPUs (AMD EPYC, Intel Xeon).", "a single point by PBEsol at the final settings, in VASP, 6 runs (108 to 109 atoms): 366 to 2,797 s each on 32 vCPUs (AMD EPYC, Intel Xeon).", "a single point by RPBE at the final settings, in VASP, 6 runs (108 to 109 atoms): 449 to 4,481 s each on 32 vCPUs (AMD EPYC, Intel Xeon)."]}